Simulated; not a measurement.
{"formula": "Sc3Rh2Si3", "space_group": "Cmcm", "property": "plasma frequency and Fermi velocity", "method": {"name": "r²SCAN", "program": "The DFT code and BoltzTraP2 26.3.1", "known_error": "In our tests on 28 metals, its plasma frequencies missed the measured ones by 13% in the median and were mostly too high, most of all in the magnets Fe and FeSn, at 1.7 and 2.6 times the measured."}, "notes": ["BoltzTraP2 interpolated the bands from 176 irreducible k-points. The sums over the Fermi surface are at 300 K, without spin–orbit coupling. The plasma frequency is Drude's, unscreened. All electrons are taken to have one mean free path λ, which isn't calculated. Correlations that make electrons heavier are left out."], "structure": {"cell": {"a": 4.016, "b": 10.224, "c": 12.992}, "sites": [["Sc", "4c", 0, 0.1507, 0.25], ["Sc", "8f", 0, 0.4235, 0.1147], ["Rh", "8f", 0, 0.2842, 0.5837], ["Si", "4c", 0, 0.8433, 0.25], ["Si", "8f", 0, 0.1064, 0.0407]], "relaxed_in": "r²SCAN", "starting_structure": "a calculated one from the Open Quantum Materials Database"}, "values": {"plasma_frequency_eV": 2.32, "rms_fermi_velocity_1e5_m_per_s": 2.74, "resistivity_times_mean_free_path_1e-16_ohm_m2": 26.7, "lowest_plasma_frequency_eV": 1.77, "highest_plasma_frequency_eV": 2.89, "resistivity_times_mean_free_path_along_best_axis_1e-16_ohm_m2": 17.8, "resistivity_times_mean_free_path_along_worst_axis_1e-16_ohm_m2": 41.4}, "ground_state": {"method": "r²SCAN", "program": "dft", "energy_above_hull_meV_per_atom": 17, "magnetic_order": "none"}, "notes_on_the_results": {"notes": ["The plasma frequency is 2.89 eV along a, 2.15 along b and 1.77 along c, with a root mean square of 2.32. On their own k-mesh, these sums have 0.45 states per eV and atom at the Fermi level.", "The resistivity times λ is 17.8 × 10⁻¹⁶ Ω m² along a, 31.1 along b and 41.4 along c, with a harmonic mean of 26.7."]}, "run_times": {"this_property": ["r²SCAN single point with band energies, 3 runs (16 atoms, 160 k-points): from 12 s (bands at 60 k-points) to 31 s (bands at 320 k-points) on 16 vCPUs (AMD EPYC), summing to 62 s.", "BoltzTraP2, band interpolation and Boltzmann transport, 2 runs (16 atoms, 10 bands): 4 s (60 irreducible k-points) and 4 s (176 irreducible k-points) on 4 vCPUs (Intel Xeon).", "Together these used 17 vCPU-minutes."]}}